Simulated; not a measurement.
{"formula": "Sc3IrGaAl2Ge2", "space_group": "Amm2", "property": "Bader charges", "method": {"name": "r²SCAN, with Bader's analysis of the density", "program": "our DFT code", "known_error": "In our tests on over 100 crystals, our DFT code's and VASP's mean charges of an element differed by 0.01 e in the median, and by about 0.3 e at most, in perchlorates, where our DFT code's match a calculation with all the electrons."}, "notes": ["A Bader charge is not an oxidation state: in a salt it's usually smaller, and in an alloy it also counts how the atoms share the space.", "Our own script averages the atoms' charges, and gives any maximum of the density on a bond between two like atoms of a non-metal or metalloid to those atoms.", "Electrons between the atoms, as in an electride, count as an atom's unless the density has a maximum there.", "The values leave out spin–orbit coupling."], "values": {"mean_charges_e": {"Sc": 1.54, "Ir": -3.63, "Ga": -0.04, "Al": 1.69, "Ge": -2.16}, "mean_basin_volumes_Å3": {"Sc": 11.5, "Ir": 32.9, "Ga": 16.5, "Al": 8.0, "Ge": 28.3}}, "structure": {"cell": {"a": 4.07, "b": 11.498, "c": 6.682}, "sites": [["Sc", "2a", 0, 0, 0], ["Sc", "4d", 0, 0.2062, 0.3778], ["Ir", "2a", 0, 0, 0.5916], ["Ga", "2b", 0.5, 0, 0.3452], ["Al", "4e", 0.5, 0.1172, 0.7041], ["Ge", "4e", 0.5, 0.1681, 0.0842]], "relaxed_in": "r²SCAN", "starting_structure": "a calculated one from the Open Quantum Materials Database"}, "ground_state": {"method": "r²SCAN", "program": "our DFT code", "energy_above_hull_meV_per_atom": 0, "magnetic_order": "none"}, "run_times": {"this_property": ["Our DFT code, r²SCAN single point with Bader charges (9 atoms, 540 k-points): 38 s on 4 vCPUs (AMD EPYC)."]}}